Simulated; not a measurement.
{"formula": "Pt6AgB3", "space_group": "Cm", "property": "orbital make-up of the electronic states", "method": {"name": "r²SCAN, with Löwdin's projections of the states", "program": "our DFT code", "known_error": "In our tests on 61 crystals, our DFT code and VASP agreed within 0.05 eV on a centre and 1 point on a share nine times in ten, but another choice of orbitals often changes a share by 10 to 60% of itself, and typically moves a centre by 0.1 eV, or by 0.3 for an early metal's d and 0.7 for a metal's p."}, "notes": ["Our DFT code projects the states on free atoms' orbitals, made orthogonal by Löwdin's method, and our own script averages over energy, so counts and shares are approximate.", "A shell's centre is the mean energy of the middle 80% of its filled states, over all its element's atoms, and its marks are the means around their 10% and 90% points. Its count includes its share of the bonds, so a formally empty shell has one too.", "Energies are from the Fermi level, and states are counted down to −12 eV, or −17 for B 2p. A shell may have gaps between its marks, so its centre is a mean and needn't be a level. Weight in a distant band can pull a mark far out, and the centre too.", "Densities of states are of both spins, and are converged to about 5%, except beside narrow peaks and in dips. Those at the Fermi level are averaged over about 0.1 eV, so beside a steep edge they take in its tail.", "The rest of the states lies in shells that aren't named, such as most elements' outer s, or in no orbital, as between the atoms. Most metals' empty p shells aren't projected on, so their neighbours' counts and shares take in part of that weight.", "These states are calculated without spin–orbit coupling, which would split Pt 5d."], "structure": {"cell": {"a": 5.62, "b": 9.545, "c": 5.483, "beta": 109.47}, "sites": [["Pt", "2a", 0, 0, 0], ["Pt", "2a", 0.0642, 0, 0.5315], ["Pt", "4b", 0.0009, 0.319, 0.544], ["Pt", "4b", 0.2635, 0.2475, 0.0213], ["Ag", "2a", 0.5393, 0, 0.106], ["B", "2a", 0.7227, 0, 0.6152], ["B", "4b", 0.1009, 0.1715, 0.2976]], "relaxed_in": "r²SCAN", "starting_structure": "a calculated one from the Alexandria database"}, "values": {"filled_shells": {"Pt 5d": {"electrons_per_atom": 8.9, "centre_eV": -3.82, "lower_mark_eV": -6.7, "upper_mark_eV": -1.5}, "Ag 4d": {"electrons_per_atom": 9.8, "centre_eV": -4.15, "lower_mark_eV": -5.8, "upper_mark_eV": -2.2}, "B 2p": {"electrons_per_atom": 2.4, "centre_eV": -5.32, "lower_mark_eV": -7.5, "upper_mark_eV": -1.5}}, "states_at_the_fermi_level_per_eV_per_atom": 0.32, "mean_states_per_eV_per_atom_in_ranges_from_the_fermi_level": {"−1.5 to 0 eV": 0.47, "−0.3 to 0 eV": 0.33, "0 to 0.3 eV": 0.26, "0 to 1.5 eV": 0.26}, "shares_at_the_fermi_level_percent": {"Pt 5d": 53, "B 2p": 21, "Ag 4d": 2, "the rest": 24}, "states_at_the_fermi_level_per_eV_per_atom_of_its_element": {"Pt 5d": 0.28, "Ag 4d": 0.073, "B 2p": 0.22}}, "ground_state": {"method": "r²SCAN", "program": "our DFT code", "energy_above_hull_meV_per_atom": 56, "magnetic_order": "none"}, "notes_on_the_results": {"notes": ["Within 1.5 eV of the Fermi level the density of states, per eV and atom and averaged over about 0.1 eV, is highest (0.92) at the lower end of that range. Within 1.5 eV of the Fermi level it is lowest (0.19) at +0.80 eV.", "The remaining notes are on the crystal's structure and ground state.", "The crystal's relaxation began in space group P1 with 10 atoms in the primitive cell, and ended within 0.03 Å of the higher symmetry of space group Cm."]}, "run_times": {"this_property": ["Our DFT code, r²SCAN single point with density of states (10 atoms, 448 k-points, 2,548-point k-mesh for the density of states): 2.4 min on 16 vCPUs (AMD EPYC)."]}}